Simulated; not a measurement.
{"formula": "NaGeSbO5", "space_group": "C2/c", "property": "phonon spectrum", "method": {"name": "harmonic phonons by finite displacements in r²SCAN", "program": "The DFT code for the forces and phonopy 4.13 for the interpolation, with our own scripts for the force constants and sums", "known_error": "In our tests of r²SCAN on insulators without moments, the highest optical frequency at Γ, without any longitudinal shift, was typically 1.3% from the measured one (91 crystals) and the entropy at 298 K 1.2% (62), with nine in ten within about 6 and 4%, but one soft polar mode was 30% too low."}, "notes": ["The force constants are from frozen waves at 6 distinct wavevectors, on a superlattice that is at least 11 Å across.", "The LO–TO splitting is from Born charges and ε∞ found by perturbation theory with r²SCAN.", "The optical frequencies at Γ are without the shift of the longitudinal modes.", "The sums over the modes are given whether or not the crystal survives to each temperature, and leave out anharmonicity and thermal expansion.", "An instability between the calculated wavevectors could be missed, as could a weak one to a uniform strain.", "The Debye temperature is that of a Debye spectrum with the same mean frequency, and can lie far from the usual one, which rests on the sound waves.", "The dispersion's lines are in the reciprocal axes of the conventional cell, and run from Γ up to the wave that doubles the primitive cell. A point with * is interpolated, which is least sure for the lowest branches, and can make a real mode imaginary. At ζ = 0 the longitudinal modes have their shift for that direction.", "Wavevectors q are in the reciprocal axes of the conventional cell. After ≡ comes the shortest equivalent one.", "The values leave out spin–orbit coupling.", "The remaining notes are on the crystal's structure and ground state.", "The gap in r²SCAN is typically 20 to 30% too narrow, by our tests."], "caution": "The crystal's structure or ground state is in some doubt; see the notes after the results.", "structure": {"cell": {"a": 6.742, "b": 8.904, "c": 7.248, "beta": 114.75}, "sites": [["Na", "4e", 0, 0.3331, 0.25], ["Ge", "4e", 0, 0.686, 0.25], ["Sb", "4a", 0, 0, 0], ["O", "4e", 0, 0.0785, 0.25], ["O", "8f", 0.1097, 0.2023, 0.6161], ["O", "8f", 0.192, 0.4368, 0.9213]], "relaxed_in": "r²SCAN", "starting_structure": "a measured one from the Crystallography Open Database"}, "values": {"has_imaginary_modes": false, "highest_frequency_cm-1": 896, "optical_frequencies_at_gamma_cm-1": [77, 85, 93, 135, 142, 142, 144, 185, 194, 208, 218, 228, 228, 238, 243, 252, 255, 273, 279, 291, 298, 302, 309, 337, 357, 423, 427, 435, 443, 450, 473, 503, 510, 513, 513, 685, 728, 737, 742, 759, 765, 807, 861, 864, 884], "highest_longitudinal_frequency_at_gamma_cm-1": 889, "frequencies_at_zone_boundary_cm-1": {"q = (1/2, 1/2, 0)": [56, 80, 82, 92, 109, 132, 133, 159, 162, 189, 191, 195, 196, 201, 202, 211, 235, 243, 251, 252, 264, 266, 292, 296, 312, 343, 353, 354, 397, 411, 456, 456, 462, 484, 496, 503, 515, 556, 692, 734, 739, 764, 788, 798, 822, 864, 868, 893], "q = (1, 0, 0) ≡ (0, 1, 0)": [63, 68, 90, 104, 137, 142, 144, 155, 162, 182, 199, 208, 211, 217, 217, 220, 235, 237, 241, 251, 251, 268, 279, 292, 317, 319, 352, 379, 402, 425, 425, 440, 487, 496, 497, 500, 534, 534, 683, 740, 742, 772, 788, 805, 834, 861, 873, 881], "q = (0, 0, 1/2)": [69, 69, 86, 86, 109, 109, 130, 130, 162, 162, 188, 188, 209, 209, 215, 215, 240, 240, 258, 258, 277, 277, 297, 297, 342, 342, 343, 343, 429, 429, 447, 447, 451, 451, 506, 506, 514, 514, 729, 729, 742, 742, 764, 764, 862, 862, 886, 886], "q = (1/2, 1/2, 1/2)": [78, 83, 83, 98, 106, 128, 136, 159, 164, 178, 181, 184, 202, 209, 213, 234, 235, 240, 251, 253, 264, 279, 291, 306, 312, 333, 336, 344, 399, 412, 455, 458, 466, 469, 496, 509, 517, 549, 714, 730, 740, 756, 770, 786, 842, 851, 876, 896], "q = (1, 0, 1/2) ≡ (0, 1, 1/2)": [82, 82, 116, 116, 134, 134, 160, 160, 179, 179, 187, 187, 193, 193, 222, 222, 244, 244, 248, 248, 268, 268, 284, 284, 324, 324, 357, 357, 421, 421, 428, 428, 489, 489, 490, 490, 534, 534, 717, 717, 754, 754, 789, 789, 846, 846, 884, 884]}, "dispersion_cm-1": {"(ζ, 0, 0)": {"ζ = 0": [0, 0, 0, 77, 85, 93, 136, 142, 143, 144, 187, 194, 211, 218, 228, 229, 238, 243, 255, 260, 273, 280, 291, 298, 309, 337, 357, 369, 427, 429, 435, 443, 450, 473, 503, 510, 513, 543, 685, 728, 742, 742, 759, 793, 861, 864, 883, 884], "ζ = 1/2*": [58, 72, 88, 101, 111, 139, 143, 155, 164, 165, 189, 198, 198, 202, 206, 214, 227, 248, 251, 262, 263, 276, 281, 289, 306, 348, 353, 361, 397, 412, 440, 460, 469, 475, 497, 502, 531, 546, 691, 741, 754, 755, 775, 796, 830, 858, 876, 886], "ζ = 1": [63, 68, 90, 104, 137, 142, 144, 155, 162, 182, 199, 208, 211, 217, 217, 220, 235, 237, 241, 251, 251, 268, 279, 292, 317, 319, 352, 379, 402, 425, 425, 440, 487, 496, 497, 500, 534, 534, 683, 740, 742, 772, 788, 805, 834, 861, 873, 881]}, "(0, ζ, 0)": {"ζ = 0": [0, 0, 0, 77, 85, 93, 135, 142, 143, 145, 185, 194, 208, 218, 228, 229, 238, 252, 255, 263, 279, 280, 291, 302, 309, 311, 337, 372, 423, 427, 435, 443, 451, 503, 510, 510, 513, 530, 685, 728, 737, 742, 765, 807, 852, 864, 876, 884], "ζ = 1/2*": [47, 57, 71, 90, 114, 119, 136, 162, 162, 170, 182, 186, 206, 207, 208, 219, 230, 251, 257, 258, 274, 283, 288, 295, 310, 318, 345, 370, 418, 424, 431, 438, 469, 499, 503, 507, 529, 530, 684, 733, 741, 763, 769, 806, 843, 864, 879, 879], "ζ = 1": [63, 68, 90, 104, 137, 142, 144, 155, 162, 182, 199, 208, 211, 217, 217, 220, 235, 237, 241, 251, 251, 268, 279, 292, 317, 319, 352, 379, 402, 425, 425, 440, 487, 496, 497, 500, 534, 534, 683, 740, 742, 772, 788, 805, 834, 861, 873, 881]}, "(0, 0, ζ)": {"ζ = 0": [0, 0, 0, 77, 93, 98, 135, 142, 143, 144, 187, 194, 209, 218, 228, 237, 238, 243, 255, 266, 273, 280, 291, 298, 309, 337, 357, 359, 427, 435, 442, 443, 450, 473, 503, 510, 513, 513, 685, 728, 742, 745, 759, 804, 861, 864, 880, 884], "ζ = 1/4*": [37, 50, 80, 82, 100, 103, 115, 140, 154, 155, 187, 191, 207, 215, 223, 227, 241, 247, 249, 267, 270, 284, 284, 302, 321, 335, 354, 356, 427, 432, 443, 444, 448, 465, 504, 508, 513, 514, 702, 730, 738, 748, 760, 790, 861, 862, 884, 885], "ζ = 1/2": [69, 69, 86, 86, 109, 109, 130, 130, 162, 162, 188, 188, 209, 209, 215, 215, 240, 240, 258, 258, 277, 277, 297, 297, 342, 342, 343, 343, 429, 429, 447, 447, 451, 451, 506, 506, 514, 514, 729, 729, 742, 742, 764, 764, 862, 862, 886, 886]}}, "density_of_states": {"bin_width_cm-1": 50, "percent_of_modes": [0, 7, 8, 11, 12, 11, 7, 2, 7, 7, 6, 0, 0, 1, 5, 6, 2, 6]}, "mean_frequency_cm-1": 387, "mean_frequency_by_element_cm-1": {"Na": 179, "Ge": 305, "Sb": 246, "O": 473}, "debye_temperature_of_the_mean_frequency_K": 742, "widest_gap_cm-1": 127, "branch_groups": [{"branches": 28, "range_cm-1": [0, 388], "kinetic_energy_percent": {"O": 45, "Na": 21, "Sb": 18, "Ge": 15}}, {"branches": 10, "range_cm-1": [395, 556], "kinetic_energy_percent": {"O": 81}}, {"branches": 6, "range_cm-1": [683, 807], "kinetic_energy_percent": {"O": 90}}, {"branches": 4, "range_cm-1": [822, 896], "kinetic_energy_percent": {"O": 94}}], "zero_point_energy_meV_per_atom": 71.9, "vibrational_free_energy_meV_per_atom": {"50 K": 72, "100 K": 70, "200 K": 61, "298 K": 45, "600 K": -39, "1000 K": -204}, "vibrational_entropy_J_per_K_mol_atoms": {"50 K": 1.2, "100 K": 4.6, "200 K": 12.4, "298 K": 19.0, "600 K": 33.5, "1000 K": 45.5}, "isochoric_heat_capacity_J_per_K_mol_atoms": {"50 K": 2.7, "100 K": 7.8, "200 K": 14.6, "298 K": 18.4, "600 K": 22.7, "1000 K": 24.1}, "isochoric_specific_heat_at_298_K_J_per_g_K": 0.495, "mean_on_site_force_constant_N_per_m": {"Na": 52, "Ge": 582, "Sb": 607, "O": 267}, "rms_displacement_along_one_axis_at_298_K_Å": {"Na": 0.144, "Ge": 0.063, "Sb": 0.058, "O": 0.087}, "rms_displacement_along_one_axis_at_0_K_Å": {"Na": 0.073, "Ge": 0.034, "Sb": 0.029, "O": 0.057}, "rms_displacement_by_axis_at_298_K_Å": {"Na": {"a": 0.128, "b": 0.088, "c": 0.21}, "Ge": {"a": 0.064, "b": 0.059, "c": 0.068}, "Sb": {"a": 0.061, "b": 0.058, "c": 0.056}, "O": {"a": 0.084, "b": 0.084, "c": 0.09}}}, "ground_state": {"method": "r²SCAN", "program": "dft", "energy_above_hull_meV_per_atom": 0, "magnetic_order": "none"}, "notes_on_the_results": {"notes": ["The zone's boundary is listed only where a wave doubles the cell. The softest mode there has 39% of its kinetic energy on Sb, 29% on Na, 19% on O and 13% on Ge, and moves the atoms mostly along c. Na moves furthest.", "The remaining notes are on the crystal's structure and ground state.", "Learned potentials relaxed some other structures of this formula and put them higher, and DFT didn't calculate them, so one may still be lower."]}, "run_times": {"this_property": ["r²SCAN single point, 31 runs (16 atoms, 96 k-points): 20 to 32 s each on 4 vCPUs (AMD EPYC), summing to 15 min.", "r²SCAN single point, 91 runs (32 atoms, 48 k-points): 13 to 21 s each on 16 vCPUs (AMD EPYC), summing to 25 min.", "r²SCAN DFPT permittivity and Born charges with their ground state (16 atoms, 48 k-points, further k-points of its own for the field's response): 17 s on 16 vCPUs (AMD EPYC).", "phonopy, phonon spectrum and thermal properties from given force constants (16 atoms): 5 s on 4 vCPUs (AMD EPYC).", "phonopy, phonon density of states from given force constants (16 atoms): 3 s on 4 vCPUs (AMD EPYC).", "phonopy, phonon dispersion from given force constants (16 atoms): 2 s on 4 vCPUs (AMD EPYC).", "Together these used 7.7 vCPU-hours."]}}